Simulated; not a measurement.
{"formula": "KFe2Mo2O10H3", "space_group": "C2/m", "property": "dielectric response", "method": {"name": "r²SCAN+U (U = 2.5 eV on Fe and 2.7 eV on Mo) finite displacements for the vibrations and the Born charges, by forces and Berry phases, and HSE06 perturbation theory for the electronic permittivity, at 0 K, in its magnetic order", "program": "dft", "known_error": "In our tests of this method on magnetic insulators in which HSE06 gave a value, most of them with a U, the electronic permittivity was typically 5% from the measured one (12 crystals, whose mean errors reached 10%), and the static one typically 7% (15, many measured at room temperature, whose mean errors reached 21%), but no tested crystal was molecular or hydrogen-bonded."}, "notes": ["Perturbation theory here doesn't take r²SCAN with spin, so the electronic permittivity is HSE06's, on the same structure.", "The indices and the reflectance, at normal incidence, hold well below the gap and above the vibrations, and the polarisability is by Clausius and Mossotti's relation. A single permittivity is a mean over directions, and the single index and the reflectance follow from the mean electronic permittivity. The principal indices are listed lowest first, and the birefringence is their spread.", "Tensors have x along a and y in the plane of a and b, and a Born tensor is that of the atom at its site's listed position, with a row for each direction of the field. An element's sites are numbered in the structure's order.", "The listed frequencies are harmonic, at Γ and transverse, with each degenerate set given once, and a negative one is imaginary. Stability away from Γ wasn't calculated.", "The remaining notes are on the crystal's structure and ground state.", "In our tests on oxides, the gap in r²SCAN with a U missed measured ones by 0.5 eV on average, and was about as often too wide as too narrow.", "r²SCAN+U can choose the wrong magnetic order, or give one to a crystal that really has none."], "caution": "Some of these results are doubtful; see the notes after them.", "structure": {"cell": {"a": 9.557, "b": 6.645, "c": 7.829, "beta": 116.21}, "sites": [["K", "2a", 0, 0, 0], ["Fe", "4f", 0.25, 0.25, 0.5], ["Mo", "4i", 0.4203, 0, 0.2182], ["O", "4i", 0.1423, 0, 0.5751], ["O", "4i", 0.2825, 0, 0.9817], ["O", "4i", 0.3189, 0, 0.366], ["O", "8j", 0.0395, 0.2832, 0.2634], ["H", "2c", 0, 0, 0.5], ["H", "4i", 0.177, 0, 0.7124]], "relaxed_in": "r²SCAN+U (U = 2.5 eV on Fe and 2.7 eV on Mo)", "starting_structure": "a calculated one from the Materials Cloud three-dimensional crystals database, as copied in the data set Massive Atomic Diversity"}, "values": {"static_permittivity": null, "electronic_permittivity": 3.28, "ionic_permittivity": null, "refractive_index": 1.81, "principal_refractive_indices": [1.757, 1.81, 1.86], "birefringence": 0.103, "reflectance_below_the_gap": 0.083, "electronic_polarisability_Å3_per_formula_unit": 23.0, "static_permittivity_tensor": null, "electronic_permittivity_tensor": [[3.41, 0, 0.08], [0, 3.09, 0], [0.08, 0, 3.32]], "born_charges_e": [{"site": "K", "mean": 1.3, "tensor": [[1.32, 0, -0.13], [0, 1.4, 0], [0.16, 0, 1.18]]}, {"site": "Fe", "mean": 2.39, "tensor": [[2.66, -0.44, 0.45], [-0.36, 2.36, -0.75], [0.1, 0.04, 2.15]]}, {"site": "Mo", "mean": 4.0, "tensor": [[4.11, 0, -0.22], [0, 3.63, 0], [0.01, 0, 4.26]]}, {"site": "O1", "mean": -1.63, "tensor": [[-2.09, 0, -0.56], [0, -1.41, 0], [-0.3, 0, -1.39]]}, {"site": "O2", "mean": -1.56, "tensor": [[-0.93, 0, -0.53], [0, -0.66, 0], [-0.72, 0, -3.1]]}, {"site": "O3", "mean": -1.78, "tensor": [[-2.59, 0, 1.23], [0, -1.03, 0], [1.03, 0, -1.72]]}, {"site": "O4", "mean": -1.61, "tensor": [[-1.62, 1.07, -0.48], [1.05, -2.06, 0.48], [-0.34, 0.23, -1.14]]}, {"site": "H1", "mean": 1.12, "tensor": [[2.24, 0, 1.18], [0, 0.41, 0], [0.89, 0, 0.7]]}, {"site": "H2", "mean": 0.59, "tensor": [[0.3, 0, 0.07], [0, 0.34, 0], [0.04, 0, 1.14]]}], "infrared_active_frequencies_cm-1": [-659, 77, 113, 118, 133, 148, 162, 175, 180, 192, 194, 234, 234, 238, 298, 314, 325, 349, 403, 420, 503, 768, 788, 821, 854, 872, 933, 1307, 1699, 3561], "permittivity_that_each_adds": null, "other_optical_frequencies_cm-1": [-96, 96, 101, 121, 176, 178, 257, 311, 322, 329, 353, 392, 412, 623, 757, 812, 859, 863, 924, 989, 3559], "highest_polar_longitudinal_frequency_cm-1": 3585}, "ground_state": {"method": "r²SCAN+U", "program": "dft", "energy_above_hull_meV_per_atom": 14, "magnetic_order": "antiferromagnetic"}, "notes_on_the_results": {"notes": ["The static permittivity is too unsure to count as a result. A vibration at Γ is imaginary, at 659i cm⁻¹, so in r²SCAN+U the crystal would distort, unless zero-point motion or heat holds it. The ions' response holds only at a minimum. Moving the atoms along the vibration at 659i cm⁻¹ would lower the space group to Cm. From the electrons and the real vibrations alone, the static permittivity would be 6.66 along b, and from 6.18 to 8.01 in the plane of a and c, with a mean of 6.95. That leaves out a polar vibration that came out imaginary or at zero, so a real crystal's value may be far higher for a field along that vibration's dipole.", "The lowest optical vibration's kinetic energy is 75% H, 14% O and 12% Fe, and the highest one's 94% H.", "By site, the lowest vibration's kinetic energy is 74% H1, 13% O1 and 12% Fe.", "A proton lies in a short hydrogen bond, which harmonic vibrations describe poorly.", "The structure's symmetry forbids piezoelectricity.", "For comparison, the crystal was relaxed again and calculated wholly in PBEsol, with a U of 3.5 eV on Fe and 4.38 eV on Mo. Its volume there is 1.5% smaller. Its gap on the k-mesh is then 2.23 eV. That gives a mean electronic permittivity of 3.72 and no firm static one, with the lowest vibration at 440i cm⁻¹. That relaxation, and any run in PBEsol with phonons or Berry phases, count in this record's times, but not in its values."]}, "run_times": {"this_property": ["r²SCAN+U finite-difference Γ-point phonons with their ground state (18 atoms, 75 k-points, spin-polarised): 17 min on 16 vCPUs (AMD EPYC).", "r²SCAN+U single point with Berry-phase polarisation, 34 runs (18 atoms, 100 k-points, spin-polarised): 20 to 50 s each on 16 vCPUs (AMD EPYC), summing to 19 min.", "HSE06 single point (18 atoms, 18 k-points, spin-polarised): 5.8 min on 16 vCPUs (AMD EPYC).", "HSE06 DFPT permittivity and Born charges with their ground state (18 atoms, 18 k-points, further k-points of its own for the field's response, spin-polarised): 5.7 min on 16 vCPUs (AMD EPYC).", "PBEsol+U single point, 4 runs (18 atoms, spin-polarised): from 12 s (30 k-points, light settings) to 31 s (48 k-points) on 4 vCPUs (AMD EPYC), summing to 83 s.", "PBEsol+U single point (18 atoms, 189 k-points, spin-polarised): 21 s on 16 vCPUs (AMD EPYC).", "PBEsol+U search for the lowest filling of the orbitals, 2 runs (18 atoms, 12 k-points, spin-polarised, light settings): 12 to 39 s each on 4 vCPUs (AMD EPYC).", "PBEsol+U relaxation (18 atoms, 48 k-points, spin-polarised, 7 steps): 21 s on 16 vCPUs (AMD EPYC).", "PBEsol+U single point with band energies, 3 runs (18 atoms, 189 k-points, spin-polarised): from 25 s (bands at 111 k-points) to 30 s (bands at 182 k-points) on 16 vCPUs (AMD EPYC), summing to 81 s.", "PBEsol+U DFPT Γ-point phonons, permittivity and Born charges with their ground state (18 atoms, 75 k-points, 144-point k-mesh for the field's response in a reduced basis, spin-polarised): 36 min on 16 vCPUs (AMD EPYC).", "Together these used 23 vCPU-hours."]}}